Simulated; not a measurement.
{"formula": "Tl2Zn3RhF12", "space_group": "C2/m", "property": "magnetic ground state among collinear orders", "method": {"name": "r²SCAN", "program": "dft", "known_error": "On insulators without a U in our tests, it told rightly whether a magnet has a net moment or is an antiferromagnet in 124 of 135, missed measured ordered moments by 0.4 μB on average, and gave an order to 9 of 22 that really have none. Its competing phases and elements may have used any of our builds. Put on one zero, their energies agreed within 0.13 meV per atom in nine of ten, but about one magnetic run in fifty ended in another state."}, "notes": ["The moments are spins alone, and a site's is that within a sphere whose radius is about 0.4 of its atom's shortest bond. That holds only a third to three quarters of a 4d or 5d ion's spin.", "A label such as F3 counts that element's sites, in the structure's order.", "The values with spin–orbit coupling rest on a further run, with no atom moved and the spins started along c. All the others leave it out.", "The magnetic orders were compared without spin–orbit coupling, which is strong on Rh, and can change which is lowest."], "caution": "Some of these results are doubtful; see the notes after them.", "structure": {"cell": {"a": 12.601, "b": 7.316, "c": 7.549, "beta": 124.15}, "sites": [["Tl", "4i", 0.3636, 0, 0.7158], ["Zn", "2a", 0, 0, 0], ["Zn", "4e", 0.25, 0.25, 0], ["Rh", "2c", 0, 0, 0.5], ["F", "4i", 0.07, 0, 0.3262], ["F", "4i", 0.3194, 0, 0.0459], ["F", "8j", 0.1228, 0.1849, 0.6673], ["F", "8j", 0.1262, 0.196, 0.0727]], "relaxed_in": "r²SCAN", "starting_structure": "a calculated one from the Alexandria database"}, "values": {"magnetic_order": "ferromagnetic", "kind_of_order_is_decided_in_this_method": false, "net_moment_μB_per_formula_unit": 1.0, "magnetisation_T": 0.04, "site_moments_μB": {"Rh": 0.57, "F3": 0.06}, "with_spin_orbit": {"sizes_of_spin_moments_μB": {"Rh": 0.56}, "net_spin_moment_μB_per_formula_unit": 0.97}, "without_it_on_the_same_k_points": {"sizes_of_spin_moments_μB": {"Rh": 0.57}, "net_spin_moment_μB_per_formula_unit": 1.0}, "list_of_orders_from_another_structure_or_filling": [{"order": "spins opposed in 2/3 of the Rh–Rh pairs at 7.22 Å and 1/3 at 7.50 Å", "energy_meV_per_magnetic_atom": -92}, {"order": "spins opposed in 2/3 of the Rh–Rh pairs at 7.22 Å and 2/3 at 7.50 Å", "energy_meV_per_magnetic_atom": -92}, {"order": "parallel spins", "energy_meV_per_magnetic_atom": 0}, {"order": "spins opposed in none of the Rh–Rh pairs at 7.22 Å and all at 7.50 Å", "energy_meV_per_magnetic_atom": 8.8}]}, "ground_state": {"method": "r²SCAN", "program": "dft", "energy_above_hull_meV_per_atom": 51}, "notes_on_the_results": {"notes": ["By their coarse meshes of k-points, the list's energies can be several meV off.", "The crystal's relaxation moved far from the starting structure.", "The crystal's relaxation began in space group R-3m with 18 atoms in the primitive cell, and didn't keep that symmetry.", "The magnetic order is undecided, since the lowest states are too close to rank with confidence. One of them has opposed spins and no net moment, and the values are for another.", "No state is clearly lower than this one, of those found from seven collinear starts. The list's distances and energies, per Rh, are from rougher runs with fewer k-points, on the structure to which parallel spins first relaxed. With the two compared states relaxed and with the full k-points, the best other state (spins opposed in 2/3 of the pairs at 7.22 Å and 2/3 at 7.50 Å) lies 0.3 meV per Rh lower. That is so slight that parallel spins are shown by convention. The list leaves out the state without moments, which lies at +148.", "The starting structure's symmetry leaves electrons in a partly filled degenerate level, so strains that split it were tried too, and led to this state.", "Parallel spins gain 132 meV per Rh on leaving the crystal's symmetry, under which the electrons share a degenerate level's orbitals equally. That comes from filling some of those orbitals rather than others, together with the distortion, and mostly from the filling if the atoms hardly move.", "The list is from before parallel spins gained 132 meV per Rh, so its differences hold much of that gain, and aren't couplings of the spins.", "Without a U, the gap in r²SCAN of a compound with moments on an open d shell can be several times too narrow."]}}